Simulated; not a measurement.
{"formula": "La4ZnTe3", "space_group": "Cmmm", "property": "band gap", "method": {"name": "HSE06, without phonons or spin–orbit coupling, but for the values that name the coupling", "program": "dft", "known_error": "In our tests HSE06 closed several narrow gaps, of up to 0.3 eV, and an optical one of 0.75 eV. A zero can also be false where the real crystal has a lower symmetry."}, "notes": ["The calculation keeps the crystal's symmetry, so it could miss a gap that needs orbitals or charges to order, or atoms to pair."], "values": {"band_gap_eV": 0.0, "band_gap_with_spin_orbit_eV": 0.0}, "structure": {"cell": {"a": 9.316, "b": 12.858, "c": 4.414}, "sites": [["La", "4g", 0.2628, 0, 0], ["La", "4j", 0, 0.2569, 0.5], ["Zn", "2c", 0.5, 0, 0.5], ["Te", "2d", 0, 0, 0.5], ["Te", "4e", 0.25, 0.25, 0]], "relaxed_in": "r²SCAN+rVV10", "starting_structure": "a calculated one from the Alexandria database"}, "ground_state": {"method": "r²SCAN+rVV10", "program": "dft", "energy_above_hull_meV_per_atom": 28, "band_gap_eV": 0.0, "band_gap_with_spin_orbit_eV": 0.0, "magnetic_order": "none"}, "notes_on_the_results": {"notes": ["When HSE06 is made self-consistent with spin–orbit coupling, there is still no gap."]}, "run_times": {"this_property": ["HSE06 single point with band energies (8 atoms, 54 k-points, bands at 9 k-points): 3.5 min on 16 vCPUs (AMD EPYC).", "r²SCAN+SOC single point with band energies (8 atoms, 120 k-points, with a search for the band edges over many further k-points): 21 s on 16 vCPUs (AMD EPYC).", "HSE06+SOC single point with band energies (8 atoms, 54 k-points, bands at 2 k-points): 1.9 min on 32 vCPUs (AMD EPYC).", "r²SCAN single point, 2 runs (8 atoms): 5 s (45 k-points) and 23 s (336 k-points) on 4 vCPUs (AMD EPYC).", "r²SCAN single point with band energies (8 atoms, 180 k-points, bands at 166 k-points): 16 s on 16 vCPUs (AMD EPYC).", "Together these used 2.2 vCPU-hours."]}}